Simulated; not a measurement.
{"formula": "HoMnO3", "space_group": "P6_3cm", "property": "orbital make-up of the electronic states", "method": {"name": "r²SCAN+U (U = 1.7 eV on Mn), with Löwdin's projections of the states", "program": "our DFT code", "known_error": "In our tests on eleven compounds of Cr to Ni, VASP's U, which acts on other orbitals than our DFT code's, gave the d states 1 to 9 points more of the valence edge, in one made the lowest empty state another band's, and moved the d states' centre up by up to 0.4 eV and the anion's p down by up to 0.6 in the five where those were compared, while another choice of orbitals often changes a share by 10 to 60% of itself."}, "notes": ["Our DFT code projects the states on free atoms' orbitals, made orthogonal by Löwdin's method, and our own script averages over energy, so counts and shares are approximate.", "A shell's centre is the mean energy of the middle 80% of its filled states, over all its element's atoms, and its marks are the means around their 10% and 90% points. Its count includes its share of the bonds, so a formally empty shell has one too.", "What a shell has below the lowest energy that is counted, as in the 2s bands of N, O and F, is left out, so its count can be short.", "Energies are from the valence-band top, and states are counted down to −12 eV. A shell may have gaps between its marks, so its centre is a mean and needn't be a level. Weight in a distant band can pull a mark far out, and the centre too.", "The U lowers the filled states of the shell that it acts on and raises the empty ones, so these figures depend on its size.", "The shares of the highest filled and the lowest empty state are means over any states that are degenerate with them. Those within 0.3 eV can differ, since a flatter band nearby can outweigh that state.", "The rest of the states lies in shells that aren't named, such as most elements' outer s, or in no orbital, as between the atoms. Most metals' empty p shells aren't projected on, so their neighbours' counts and shares take in part of that weight.", "The d shell of Ho is wide enough to take in part of the neighbours' states, so its weight in the filled states can be too high.", "The remaining notes are on the crystal's structure and ground state.", "Ho is calculated as trivalent, with its 4f electrons held in the core, so their moment and levels are left out. Its PAW file is pslibrary's, regenerated with an added f projector that was set by agreement with VASP.", "In our tests on oxides, the gap in r²SCAN with a U missed measured ones by 0.5 eV on average, and was about as often too wide as too narrow.", "r²SCAN+U can choose the wrong magnetic order, or give one to a crystal that really has none."], "caution": "The crystal's structure or ground state is in some doubt; see the notes after the results.", "structure": {"cell": {"a": 6.103, "c": 11.412}, "sites": [["Ho", "2a", 0, 0, 0], ["Ho", "4b", "1/3", "2/3", 0.0455], ["Mn", "6c", 0.3336, 0, 0.2759], ["O", "2a", 0, 0, 0.3001], ["O", "4b", "1/3", "2/3", 0.2553], ["O", "6c", 0.3054, 0, 0.1122], ["O", "6c", 0.3606, 0, 0.4394]], "relaxed_in": "r²SCAN+U (U = 1.7 eV on Mn)", "starting_structure": "a measured one from the Crystallography Open Database"}, "values": {"filled_shells": {"Ho 5d": {"electrons_per_atom": 1.2, "centre_eV": -3.31, "lower_mark_eV": -4.9, "upper_mark_eV": -1.4}, "Mn 3d": {"electrons_per_atom": 4.9, "centre_eV": -3.16, "lower_mark_eV": -5.0, "upper_mark_eV": -0.7}, "O 2p": {"electrons_per_atom": 5.0, "centre_eV": -2.72, "lower_mark_eV": -4.7, "upper_mark_eV": -0.9}}, "shares_within_0.3_eV_of_the_valence_band_top_percent": {"O 2p": 55, "Mn 3d": 42, "Ho 5d": 1, "the rest": 3}, "shares_within_0.3_eV_of_the_conduction_band_bottom_percent": {"Mn 3d": 54, "O 2p": 23, "Ho 5d": 3, "the rest": 20}, "shares_of_the_highest_filled_state_percent": {"O 2p": 49, "Mn 3d": 48, "Ho 5d": 1, "the rest": 3}, "shares_of_the_lowest_empty_state_percent": {"Mn 3d": 56, "O 2p": 18, "Ho 5d": 5, "the rest": 20}, "other_spins_edge_below_the_valence_band_top_eV": 0.47, "other_spins_edge_above_the_conduction_band_bottom_eV": 0.61, "top_and_bottom_have_opposite_spins": false}, "ground_state": {"method": "r²SCAN+U", "program": "our DFT code", "energy_above_hull_meV_per_atom": 0, "magnetic_order_without_4f_moments": "ferrimagnetic", "kind_of_order_is_decided_in_this_method": false}, "notes_on_the_results": {"notes": ["The remaining notes are on the crystal's structure and ground state.", "The magnetic order is undecided, since the lowest states are too close to rank with confidence.", "The gap depends on the order: in r²SCAN+U and on the same k-points, another state, with opposed spins and no net moment, has a gap that is 0.06 eV wider.", "The electrons with a U may settle in several states, and this is the lowest that a search found in this cell."]}, "run_times": {"this_property": ["Our DFT code, r²SCAN+U single point with density of states (30 atoms, 75 k-points, 605-point k-mesh for the density of states, spin-polarised): 6.7 min on 16 vCPUs (Intel Xeon)."]}}